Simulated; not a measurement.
{"formula": "Rb2NbOF5", "space_group": "I4mm", "property": "relaxed structure and formation energy", "method": {"name": "r²SCAN", "program": "dft", "known_error": "On oxides and halides in our tests, it missed measured formation enthalpies by 0.07 eV per atom and volumes by 1% on average. Its competing phases and elements may have used any of our builds. Put on one zero, their energies agreed within 0.13 meV per atom in nine of ten, but about one magnetic run in fifty ended in another state."}, "notes": ["A learned potential took the relaxation's first steps, and DFT finished it. No distortion of lower symmetry was looked for, except any that an order of spins or orbitals brings, so the crystal may be unstable against one.", "The hull is built from a list of measured and predicted phases of these elements, in the same method. Most of those were relaxed by a learned potential and then loosely by DFT, which in a few left the potential's cell as it was.", "In our tests the cohesive energies of 22 transition metals missed by 0.4 eV per atom on average, and a compound carries its elements' errors in proportion.", "A label such as F1 counts that element's sites, in the structure's order.", "The formation energy is relative to bcc Rb, bcc Nb, O₂ molecules and F₂ molecules.", "Our list of phases has no other structure of this formula, so none was compared.", "In a wide-gap oxide of Ti, V, Nb, Ta, Mo or W, the gap in r²SCAN is typically 0 to 15% below the measured edge of absorption, by our tests."], "structure": {"cell": {"a": 5.991, "c": 9.407}, "sites": [["Rb", "4b", 0, 0.5, 0], ["Nb", "2a", 0, 0, 0.2525], ["O", "2a", 0, 0, 0.4395], ["F", "2a", 0, 0, 0.0301], ["F", "8c", 0.2286, 0.2286, 0.2292]], "relaxed_in": "r²SCAN", "before_relaxation": {"source": "a calculated one from the Alexandria database", "space_group": "I4mm", "cell": {"a": 6.129, "c": 9.655}, "sites": [["Rb", "4b", 0, 0.5, 0], ["Nb", "2a", 0, 0, 0.2489], ["O", "2a", 0, 0, 0.4341], ["F", "2a", 0, 0, 0.0278], ["F", "8c", 0.2274, 0.2274, 0.2252]]}}, "values": {"formation_energy_eV_per_atom": -3.226, "energy_above_hull_meV_per_atom": 30, "cohesive_energy_eV_per_atom": 4.91, "band_gap_eV": 5.06, "gap_is_direct": false, "least_direct_gap_eV": 5.1, "density_g_per_cm3": 3.69, "volume_Å3_per_atom": 18.76, "magnetic_order": "none", "dimensions_of_bonding": 3, "is_polar": true, "nearest_neighbours_Å": {"Nb–O": 1.76, "Nb–F": 1.95, "Rb–F": 3.01}, "neighbours": {"Rb": "10 F (2 at 3.01, 4 at 3.03 and 4 at 3.32 Å) and 2 O at 3.05 Å [distorted RbF₁₀O₂ cuboctahedron]", "Nb": "1 O at 1.76 Å and 5 F (4 at 1.95 and 1 at 2.09 Å) [NbOF₅ octahedron, uneven bonds, angles 84 to 96°]", "O": "1 Nb at 1.76 Å and 4 Rb at 3.05 Å", "F1": "1 Nb at 2.09 Å and 4 Rb at 3.01 Å", "F2": "1 Nb at 1.95 Å and 4 Rb (2 at 3.03 and 2 at 3.32 Å)"}, "shortest_distances_of_other_pairs_Å": {"Rb–Nb": 3.79}, "lowest_mixture_of_other_formulas": [{"formula": "Rb5Nb3OF18", "space_group": "I4cm", "share_of_atoms": 0.5, "formation_energy_eV_per_atom": -3.366, "structure_is_from": "the Materials Project"}, {"formula": "Rb2NbO2F3", "space_group": "Pnma", "share_of_atoms": 0.296, "formation_energy_eV_per_atom": -3.1, "structure_is_by_analogy": true}, {"formula": "Rb3NbOF6", "space_group": "P2_12_12_1", "share_of_atoms": 0.204, "formation_energy_eV_per_atom": -3.211, "structure_is_by_analogy": true}], "energy_above_that_mixture_meV_per_atom": 30}, "notes_on_the_results": {"notes": ["No moments survive from a start with parallel spins.", "The band gap is indirect, from the zone-boundary point k = (0.5, 0.5, 0) to Γ. The least direct gap lies at a point near k = (0.1, 0.1, 0). Here k is in the reciprocal axes of the conventional cell."]}, "run_times": {"relaxation_and_ground_state": ["The learned potential PET-MAD, first guess at the structure, which DFT may not use (9 atoms): 10 s on 4 vCPUs (AMD EPYC).", "r²SCAN single point, 2 runs (9 atoms): 12 s (245 k-points) and 20 s (75 k-points, spin-polarised) on 4 vCPUs (Intel Xeon).", "r²SCAN relaxation (9 atoms, 75 k-points, 7 steps): 20 s on 4 vCPUs (Intel Xeon).", "r²SCAN single point with band energies, 2 runs (9 atoms, 75 k-points): 13 s (bands at 26 k-points) and 27 s (bands at 60 k-points) on 4 vCPUs (Intel Xeon).", "Together these used 6.8 vCPU-minutes."]}}